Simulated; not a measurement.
{"formula": "AgAlTeS", "space_group": "Cc", "property": "Seebeck coefficient against doping and temperature", "of": {"carriers": "electrons"}, "method": {"name": "Boltzmann equation at a constant relaxation time, on HSE06's bands with spin–orbit coupling, as our own script fitted them to its levels and r²SCAN's", "program": "The DFT code and BoltzTraP2 26.3.1", "known_error": "In our only tests with gaps over 1 eV in r²SCAN, on three oxides and TiCoSb, whose gaps reach 2.2 eV, it fell short of all 14 measured coefficients, typically by a third."}, "notes": ["BoltzTraP2 interpolated the bands from 421 k-points that symmetry leaves distinct, and misses further points near the edges by about 1 meV.", "Each mass is that of one parabolic band with as many electrons and the same conductivity or Seebeck coefficient.", "The values without an axis are for grains of all orientations side by side. In so low a symmetry the axes are the conductivity's principal ones, which are found anew at each doping and temperature.", "While one sign of carrier conducts, the coefficient depends on how the relaxation time changes with energy, and not on its length. The second set of values has scattering in proportion to the density of states, which in doped crystals missed measurements by more, nearly always falling short, and sometimes had the wrong sign.", "Doping only moves the Fermi level in the static crystal's bands, which is crude at 10²¹ per cm³. Phonon drag and polarons are left out, and whether the crystal can be so doped or so heated isn't calculated.", "The remaining notes are on the crystal's structure and ground state.", "r²SCAN+rVV10 puts Cu's and Ag's filled d levels too high, so such a compound's gap is typically 0.6 to 1.1 eV too narrow, and can close."], "caution": "Some of these results are doubtful; see the notes after them.", "structure": {"cell": {"a": 8.503, "b": 8.535, "c": 6.848, "beta": 125.71}, "sites": [["Ag", "4a", 0, 0.1505, 0], ["Al", "4a", 0.0387, 0.3913, 0.498], ["Te", "4a", 0.1625, 0.1333, 0.746], ["S", "4a", 0.1348, 0.3997, 0.2505]], "relaxed_in": "r²SCAN+rVV10", "starting_structure": "a calculated one from the Open Quantum Materials Database"}, "values": {"net_doping_per_cm3": [1e+18, 1e+19, 1e+20, 1e+21], "seebeck_coefficient_microvolt_per_K": {"300 K": [-279, -111, -29, null], "600 K": [-369, -183, -62, null], "900 K": [-427, -236, -100, null]}, "seebeck_coefficient_with_scattering_by_density_of_states_microvolt_per_K": {"300 K": [-230, -75, -10, null], "600 K": [-316, -135, -16, null], "900 K": [-367, -177, -28, null]}, "seebeck_coefficient_by_axis_microvolt_per_K": {"best conducting": {"300 K": [-279, -110, -29, null], "600 K": [-368, -182, -61, null], "900 K": [-426, -235, -98, null]}, "second": {"300 K": [-279, -111, -29, null], "600 K": [-370, -184, -62, null], "900 K": [-428, -237, -100, null]}, "third": {"300 K": [-280, -111, -29, null], "600 K": [-370, -184, -63, null], "900 K": [-428, -237, -103, null]}}, "conductivity_over_relaxation_time_1e18_per_ohm_m_s": {"300 K": [0.15, 1.4, 11, null], "600 K": [0.14, 1.3, 11, null], "900 K": [0.13, 1.3, 10, null]}, "conductivity_over_relaxation_time_by_axis_1e18_per_ohm_m_s": {"best conducting": {"300 K": [0.15, 1.5, 11, null], "600 K": [0.14, 1.4, 11, null], "900 K": [0.13, 1.3, 11, null]}, "second": {"300 K": [0.14, 1.4, 11, null], "600 K": [0.14, 1.3, 11, null], "900 K": [0.13, 1.2, 10, null]}, "third": {"300 K": [0.14, 1.4, 11, null], "600 K": [0.13, 1.3, 11, null], "900 K": [0.13, 1.2, 10, null]}}, "fermi_level_above_the_conduction_band_bottom_eV": {"300 K": [-0.01, 0.08, 0.36, null], "600 K": [-0.09, 0.05, 0.35, null], "900 K": [-0.19, 0.01, 0.33, null]}, "conductivity_mass_in_electron_masses": {"300 K": [0.19, 0.2, 0.25, null], "600 K": [0.2, 0.21, 0.26, null], "900 K": [0.22, 0.22, 0.27, null]}, "seebeck_mass_in_electron_masses": {"300 K": [0.19, 0.19, 0.21, null], "600 K": [0.19, 0.19, 0.23, null], "900 K": [0.2, 0.2, 0.26, null]}, "highest_power_factor_over_relaxation_time_1e10_W_per_m_K2_s": {"300 K": 1.7, "600 K": 5.9, "900 K": 16}, "doping_at_that_power_factor_per_cm3": {"300 K": 7e+18, "600 K": 2e+20, "900 K": 2e+20}, "seebeck_coefficient_at_that_power_factor_microvolt_per_K": {"300 K": -129, "600 K": -56, "900 K": -90}, "with_a_coefficient_of_at_least_100_microvolt_per_K": {"highest_power_factor_over_relaxation_time_1e10_W_per_m_K2_s": {"600 K": 4.8, "900 K": 10}, "doping_at_that_power_factor_per_cm3": {"600 K": 2e+19, "900 K": 1e+20}, "seebeck_coefficient_at_that_power_factor_microvolt_per_K": {"600 K": -136, "900 K": -100}}, "gap_of_these_bands_eV": 2.38}, "ground_state": {"method": "r²SCAN+rVV10", "program": "dft", "energy_above_hull_meV_per_atom": 61, "magnetic_order": "none"}, "notes_on_the_results": {"notes": ["The bands are r²SCAN's, corrected by a fit to HSE06's own levels at 56 k-points. Near the edges the fit misses a point that is left out of it by about 3 meV, on average.", "The bands have a gap of 2.38 eV, against a gap of 1.93 eV in r²SCAN with spin–orbit coupling.", "Within 0.3 eV of their bottom, the conduction bands have minima at Γ (one valley).", "A null Seebeck coefficient at one doping is where the Fermi level would lie over 0.5 eV beyond the gap, which wasn't calculated.", "The highest power factor is sought among the dopings of 10¹⁷ to 10²¹ per cm³ that give the coefficient the carriers' own sign, and leave the Fermi level within 0.5 eV of the gap. At 600 and 900 K it is still rising at one of those limits. At 600 and 900 K its coefficient is under 100 μV/K in size, so the carriers' own conduction of heat would leave a poor thermoelectric."]}, "run_times": {"this_property": ["r²SCAN single point, 2 runs (8 atoms): 5 s (48 k-points) and 12 s (200 k-points) on 4 vCPUs (AMD EPYC).", "r²SCAN single point with band energies, 2 runs (8 atoms, 48 k-points): 5 s (bands at 5 k-points) and 13 s (bands at 116 k-points) on 4 vCPUs (AMD EPYC).", "r²SCAN+SOC single point with band energies, 8 runs (8 atoms, 48 k-points): from 9 s (bands at 8 k-points) to 31 s (bands at 121 k-points) on 16 vCPUs (AMD EPYC), summing to 2.7 min.", "Gaussian-process model of a hybrid's correction to the bands, 3 runs: 2 to 4 s each on 4 vCPUs (AMD EPYC), summing to 9 s.", "HSE06+SOC single point with band energies, 2 runs (8 atoms, 16 k-points, light settings): 98 s (bands at 20 k-points) and 2.4 min (bands at 28 k-points) on 16 vCPUs (AMD EPYC).", "BoltzTraP2, band interpolation and Boltzmann transport (8 atoms, 12 bands, 421 irreducible k-points): 24 s on 4 vCPUs (AMD EPYC).", "BoltzTraP2, band interpolation and search for valleys (8 atoms, 12 bands, 421 irreducible k-points): 20 s on 4 vCPUs (AMD EPYC).", "Together these used 1.9 vCPU-hours."]}}